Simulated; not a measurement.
{"formula": "Rb2Li2PuTe4", "space_group": "C2/m", "property": "magnetic ground state among collinear orders", "method": {"name": "r²SCAN+rVV10", "program": "dft", "known_error": "On compounds of Ce, Yb and the actinides in our tests, it told rightly whether a magnet has a net moment or is an antiferromagnet in 29 of 41, and gave moments to 30 of 43 that have no magnetic order."}, "notes": ["The moments are spins alone, and a site's is that within a sphere whose radius is about 0.4 of its atom's shortest bond.", "A label such as Te1 counts that element's sites, in the structure's order.", "The values with spin–orbit coupling rest on a further run, with no atom moved and the spins started along c. All the others leave it out. A small change in an actinide's spin doesn't show that the coupling matters little.", "A partly filled 5f shell has several states in r²SCAN, and a calculation can end in one that is up to 0.1 eV per atom above the lowest, with another gap and another ranking of the magnetic orders.", "The moments on plutonium are the spins alone, without the orbital moment, which opposes the spin and is usually as large or larger. The real moments on plutonium, and their order, may be quite different, or they may vanish. With five 5f electrons plutonium's real moment is about 1 μB at most, and with six it is zero, so a larger spin here doesn't mean a larger real moment.", "This is the lowest state found from six collinear starts.", "The ground state's two gaps alone don't show whether spin–orbit coupling has inverted the bands.", "With spin–orbit coupling a gap in r²SCAN+rVV10 is usually too narrow, unless the bands are inverted, so it needn't be nearer the real one than the gap without."], "caution": "Some of these results are doubtful; see the notes after them.", "structure": {"cell": {"a": 16.521, "b": 4.577, "c": 8.399, "beta": 109.71}, "sites": [["Rb", "4i", 0.1362, 0, 0.5652], ["Li", "4i", 0.3189, 0, 0.0134], ["Pu", "2a", 0, 0, 0], ["Te", "4i", 0.1952, 0, 0.1771], ["Te", "4i", 0.4854, 0, 0.2367]], "relaxed_in": "r²SCAN+rVV10", "starting_structure": "a calculated one from the Alexandria database"}, "values": {"magnetic_order": "antiferromagnetic", "kind_of_order_is_decided_in_this_method": true, "net_moment_μB_per_formula_unit": 0.0, "site_moments_μB": {"Pu": [4.57, -4.57], "Te1": [0.07, -0.07]}, "with_spin_orbit": {"sizes_of_spin_moments_μB": {"Pu": 4.34}}, "without_it_on_the_same_k_points": {"sizes_of_spin_moments_μB": {"Pu": 4.57}}, "list_of_orders": null}, "ground_state": {"method": "r²SCAN+rVV10", "program": "dft", "energy_above_hull_meV_per_atom": 12}, "notes_on_the_results": {"notes": ["Spins are opposed in all of the Pu–Pu pairs at 4.58 Å. The spins form alternating (1 1 −1) layers, 4.0 Å apart.", "The runs that ranked the magnetic orders may have filled the f orbitals differently, so their differences in energy aren't given.", "In r²SCAN+rVV10, a gap as narrow as this crystal's is often half the real one, or less.", "A run with spin–orbit coupling can settle in several states, so it was started both afresh and from the saved density of a run without the coupling. The start from the density gives the values with the coupling, since it ended 40 meV per Pu atom below the fresh start, which had a gap of 0.33 eV. These starts can't rule out a still lower state. Each run that read the density was on the DFT code, and its time includes a repeat of the run that saved it."]}}